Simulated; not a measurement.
{"formula": "Y4RuCd", "space_group": "F-43m", "property": "electric field gradients and quadrupole couplings", "method": {"name": "r²SCAN", "program": "dft", "known_error": "In our tests on 74 crystals, 83 quadrupole couplings of various elements lay typically 10% from the measured ones, and within 25% four times in five, though small ones can be far off."}, "notes": ["The gradients are for atoms at rest. Vzz is the tensor's principal value of largest size. A coupling is the size of eQVzz/h, for the isotope's tabulated quadrupole moment Q (Stone, IAEA, INDC(NDS)-0833, 2021). A site's number counts its element's sites in the structure's order."], "caution": "Some of these results are doubtful; see the notes after them.", "structure": {"cell": {"a": 13.62}, "sites": [["Y", "16e", 0.0966, 0.0966, 0.0966], ["Y", "24f", 0.3109, 0, 0], ["Y", "24g", 0.5602, 0.25, 0.25], ["Ru", "16e", 0.8891, 0.8891, 0.8891], ["Cd", "16e", 0.3293, 0.3293, 0.3293]], "relaxed_in": "r²SCAN", "starting_structure": "a calculated one from the Materials Project"}, "values": {"sites": {"Y1": {"Vzz_1e21_V_per_m2": -2.54, "asymmetry": 0.0}, "Y2": {"Vzz_1e21_V_per_m2": -0.32, "asymmetry": 0.47}, "Y3": {"Vzz_1e21_V_per_m2": -3.65, "asymmetry": 0.35}, "Ru": {"Vzz_1e21_V_per_m2": 7.27, "asymmetry": 0.0, "Vzz_axis": "along ⟨111⟩", "isotope": "101Ru", "quadrupole_coupling_size_MHz": 80.8, "highest_NQR_line_MHz": 24.3}, "Cd": {"Vzz_1e21_V_per_m2": -0.48, "asymmetry": 0.0}}}, "ground_state": {"method": "r²SCAN", "program": "dft", "energy_above_hull_meV_per_atom": 1, "magnetic_order": "none"}, "notes_on_the_results": {"notes": ["Among the atoms of Ru, Vzz lies along 4 different directions.", "By Löwdin's projections, Ru's d orbitals hold 7.67 electrons, and dxy + dx²−y² − (dxz + dyz)/2 − dz² is −0.02, with z along the axis of Vzz. These counts move charge from anions to cations, so they compare only between sites with like neighbours, and to about 0.03 electron. A positive imbalance makes Vzz more positive, but uneven p orbitals, which aren't counted, often outweigh it.", "At Y1, Y2, Y3 and Cd, a coarser mesh of k-points may change the gradient by up to a quarter, or by 0.04 × 10²¹ V/m² where it is small."]}, "run_times": {"this_property": ["r²SCAN single point with electric field gradients (24 atoms, 7×7×7 k-mesh): 25 s on 16 vCPUs (AMD EPYC).", "r²SCAN single point with electric field gradients (24 atoms, 5×5×5 k-mesh): 37 s on 4 vCPUs (AMD EPYC).", "r²SCAN single point (24 atoms, 5×5×5 k-mesh): 51 s on 4 vCPUs (AMD EPYC).", "Together these used 13 vCPU-minutes."]}}